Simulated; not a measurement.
{"formula": "FeCO3", "space_group": "R-3c", "property": "the electronic and static permittivities, Born charges and optical vibrations at Γ", "method": {"name": "the dielectric response, starting from the crystal as relaxed in r²SCAN+D4", "program": "our DFT code", "run_in": "PBEsol+U", "as_run": ["Perturbation theory here doesn't take r²SCAN+D4 with spin, so the crystal was relaxed again in PBEsol+U, with a U of 3.5 eV on Fe. Its cell is then 1.6% larger, and its gap on the k-mesh is 2.83 eV."], "in_general": "Perturbation theory gives the electronic permittivity and Born charges, without dispersion corrections. Where it can't take the ground state's functional, the crystal is relaxed in another. Harmonic vibrations give the ions' part. Against measurements, r²SCAN's electronic permittivity was typically 5% off (HSE06's 2%), at worst 31% high or 66% low, and the top frequency 3%. Across 120 crystals, r²SCAN's static permittivity was typically 4% off below 20, and 21% above. Our DFT code gives the electrons' response and force constants. A repeat uses VASP. Our own scripts take slopes where VASP gives only forces or Berry phases, impose symmetry and sum rules, find the modes, and apply Gonze and Lee's formulas.", "caveats": ["In our tests on other crystals, without a U, PBEsol's electronic permittivity was typically 10% above measurement, and more at narrow gaps."]}, "notes": ["Our DFT code calculated the response to a field and the vibrations at Γ by perturbation theory in PBEsol+U, for the relaxed crystal, in its magnetic order and averaged over that order's domains."], "structure": {"cell": {"a": 4.669, "c": 15.184}, "sites": [["Fe", "6b", 0, 0, 0], ["C", "6a", 0, 0, 0.25], ["O", "18e", 0.2753, 0, 0.25]], "relaxed_in": "r²SCAN+D4", "starting_structure": "a measured one from the Crystallography Open Database"}, "values": {"electronic_permittivity": 3.62, "static_permittivity": 8.4, "refractive_index": 1.903, "birefringence": 0.262, "lowest_optical_vibration_at_Γ_in_cm⁻¹": 178, "highest_vibration_at_Γ_without_the_longitudinal_shift_in_cm⁻¹": 1389, "highest_vibration_at_Γ_with_the_longitudinal_shift_in_cm⁻¹": 1540}, "notes_on_the_results": {"notes": ["Perturbation theory here doesn't take r²SCAN+D4 with spin, so the crystal was relaxed again in PBEsol+U, with a U of 3.5 eV on Fe. Its cell is then 1.6% larger, and its gap on the k-mesh is 2.83 eV. In our tests on other crystals, without a U, PBEsol's electronic permittivity was typically 10% above measurement, and more at narrow gaps.", "Electronic permittivity ε∞, with the ions held: 3.95 in the plane of a and b and 2.97 along c, with a mean of 3.62. Well below the gap and above the vibrations, the mean gives a refractive index of 1.903, and the birefringence is 0.262, with the lower index for a field along c.", "Born charges in e, as means over directions: Fe +2.47, C +2.41 (principal values +0.32, +3.45 and +3.45), O −1.63 (principal values −2.73, −1.42 and −0.73).", "Static permittivity, with the ions free and the cell held: 9.05 in the plane of a and b and 7.01 along c, with a mean of 8.37. Of the 4.75 that the ions add to the mean, 1.49 comes from the vibration at 302 cm⁻¹ (kinetic energy 63% O and 31% Fe), 1.04 from that at 178 cm⁻¹ (58% O and 36% Fe) and 0.89 from that at 209 cm⁻¹ (64% Fe and 35% O). The polar vibrations' mean frequency, weighted by what each adds and taken over inverse squares, is 237 cm⁻¹.", "Optical vibrations at Γ, without the longitudinal shift, run from 178 to 1389 cm⁻¹, and number 27. The lowest one's kinetic energy is 58% O and 36% Fe, and the highest one's 74% C and 26% O. With the field that a long polar wave brings, the highest frequency in any direction is 1540 cm⁻¹."]}, "run_times": {"this_calculation": ["Our DFT code, PBEsol+U single point, 4 runs (20 atoms, spin-polarised): from 8 s (36 k-points, light settings) to 33 s (48 k-points) on 4 vCPUs (AMD EPYC), summing to 68 s.", "Our DFT code, PBEsol+U single point, 2 runs (spin-polarised): 14 s (10 atoms, 400 k-points) and 34 s (20 atoms, 200 k-points) on 16 vCPUs (AMD EPYC).", "Our DFT code, PBEsol+U search for the lowest filling of the orbitals, 2 runs (20 atoms, 12 k-points, spin-polarised, light settings): 6 to 22 s each on 4 vCPUs (AMD EPYC).", "Our DFT code, PBEsol+U relaxation (20 atoms, 48 k-points, spin-polarised, 13 steps): 99 s on 16 vCPUs (AMD EPYC).", "Our DFT code, PBEsol+U single point with band energies, 3 runs (10 atoms, 400 k-points, spin-polarised): from 10 s (bands at 17 k-points) to 23 s (bands at 327 k-points) on 16 vCPUs, summing to 46 s.", "Our DFT code, PBEsol+U DFPT Γ-point phonons, permittivity and Born charges with their ground state (10 atoms, 144 k-points, spin-polarised): 2.3 min on 16 vCPUs (AMD EPYC).", "Together these used 95 vCPU-minutes."]}}